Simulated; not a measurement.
{"formula": "Ba2Sr3CaMg2Si4O16", "space_group": "Pm", "property": "effective masses", "method": {"name": "r²SCAN without spin–orbit coupling or phonons, as the bare bands' conductivity masses, averaged over each edge's carriers at 300 K", "program": "The DFT code and BoltzTraP2 26.3.1", "known_error": "We have no test on bands as narrow as its holes', whose masses depend strongly on the functional, and whose real carriers often hop as small polarons, while in our tests the electrons' masses of 12 semiconductors were 8% off HSE06's."}, "notes": ["A carrier's mass is the harmonic mean over directions.", "The distance to the next band is the least at one k-point, among the states within 0.1 eV of the edge.", "The calculated cell is nearly 2 copies of a smaller one. That folds the bands, so the next band can be the same one, brought from another wavevector.", "The remaining notes are on the crystal's structure and ground state.", "The gap in r²SCAN is typically 20 to 30% too narrow, by our tests."], "values": {"electron_mass_mₑ": 0.44, "electron_masses_by_direction_mₑ": {"along b": 0.4, "along c": 0.41, "along a": 0.53}, "electron_density_of_states_mass_mₑ": 0.44, "effective_density_of_conduction_states_at_300_K_per_cm3": 7.2e+18, "distance_to_the_next_conduction_band_eV": 0.38, "hole_mass_mₑ": 4.3, "hole_masses_by_direction_mₑ": {"along a": 2.0, "along b": 9.9, "along c": 10}, "hole_density_of_states_mass_mₑ": 7.4, "effective_density_of_valence_states_at_300_K_per_cm3": 5.1e+20, "distance_to_the_next_valence_band_eV": 0.0}, "structure": {"cell": {"a": 6.969, "b": 5.479, "c": 9.485, "beta": 90}, "sites": [["Ba", "1a", 0, 0, 0], ["Ba", "1b", 0.0003, 0.5, 0.5001], ["Sr", "1a", 0.3411, 0, 0.668], ["Sr", "1a", 0.6612, 0, 0.3333], ["Sr", "1b", 0.341, 0.5, 0.1655], ["Ca", "1b", 0.6681, 0.5, 0.8341], ["Mg", "1a", 0.5004, 0, 0.9987], ["Mg", "1b", 0.5005, 0.5, 0.5017], ["Si", "1a", 0.23, 0, 0.3336], ["Si", "1a", 0.7723, 0, 0.669], ["Si", "1b", 0.2262, 0.5, 0.8332], ["Si", "1b", 0.7723, 0.5, 0.1644], ["O", "1a", 0.0004, 0, 0.3333], ["O", "1a", 0.0016, 0, 0.6675], ["O", "1a", 0.3249, 0, 0.1752], ["O", "1a", 0.6782, 0, 0.8271], ["O", "1b", 0.0016, 0.5, 0.1659], ["O", "1b", 0.3205, 0.5, 0.6749], ["O", "1b", 0.6776, 0.5, 0.3234], ["O", "1b", 0.9941, 0.5, 0.8336], ["O", "2c", 0.3216, 0.2628, 0.9121], ["O", "2c", 0.3242, 0.2375, 0.413], ["O", "2c", 0.6777, 0.2395, 0.5912], ["O", "2c", 0.6781, 0.2641, 0.0836]], "relaxed_in": "r²SCAN", "starting_structure": "a calculated one from the Alexandria database"}, "ground_state": {"method": "r²SCAN", "program": "dft", "energy_above_hull_meV_per_atom": 7, "magnetic_order": "none"}, "run_times": {"this_property": ["r²SCAN single point with band energies, 6 runs (28 atoms, 32 k-points): from 19 s (bands at 48 k-points) to 69 s (bands at 320 k-points) on 16 vCPUs (AMD EPYC), summing to 4.4 min.", "r²SCAN single point with band energies (28 atoms, 32 k-points, bands at 1 k-point): 24 s on 4 vCPUs (AMD EPYC).", "BoltzTraP2, band interpolation and Boltzmann transport (28 atoms, 11 bands, 608 irreducible k-points): 33 s on 4 vCPUs (Intel Xeon).", "Together these used 74 vCPU-minutes."]}}